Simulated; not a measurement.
{"formula": "Cu3PSe3S", "space_group": "Cm", "property": "Bader charges", "method": {"name": "r²SCAN, with Bader's analysis of the density", "program": "our DFT code", "known_error": "In our tests on over 100 crystals, our DFT code's and VASP's mean charges of an element differed by 0.01 e in the median, and by about 0.3 e at most, in perchlorates, where our DFT code's match a calculation with all the electrons."}, "notes": ["A Bader charge is not an oxidation state: in a salt it's usually smaller, and in an alloy it also counts how the atoms share the space.", "Our own script averages the atoms' charges, and gives any maximum of the density on a bond between two like atoms of a non-metal or metalloid to those atoms.", "The remaining notes are on the crystal's structure and ground state.", "r²SCAN puts Cu's and Ag's filled d levels too high, so such a compound's gap is typically 0.6 to 1.1 eV too narrow, and can close."], "structure": {"cell": {"a": 7.631, "b": 7.695, "c": 6.525, "beta": 125.22}, "sites": [["Cu", "2a", 0, 0, 0], ["Cu", "4b", 0.0212, 0.2647, 0.5258], ["P", "2a", 0.5214, 0, 0.0083], ["Se", "2a", 0.1549, 0, 0.7592], ["Se", "4b", 0.1386, 0.2603, 0.2569], ["S", "2a", 0.6314, 0, 0.7751]], "relaxed_in": "r²SCAN", "starting_structure": "a calculated one from the Open Quantum Materials Database"}, "values": {"mean_charges_e": {"Cu": 0.47, "P": 0.61, "Se": -0.44, "S": -0.7}, "mean_basin_volumes_Å3": {"Cu": 14.5, "P": 15.2, "Se": 25.3, "S": 21.9}}, "ground_state": {"method": "r²SCAN", "program": "our DFT code", "energy_above_hull_meV_per_atom": 11, "magnetic_order": "none"}, "notes_on_the_results": {"notes": ["The remaining notes are on the crystal's structure and ground state.", "The crystal lies 11 meV per atom above another structure of this formula, one from our own calculations in space group Pmn2_1."]}, "run_times": {"this_property": ["Our DFT code, r²SCAN single point with Bader charges (8 atoms, 245 k-points): 15 s on 4 vCPUs (AMD EPYC)."]}}